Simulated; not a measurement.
{"formula": "La3AcO4Cl4", "space_group": "Pmm2", "property": "refractive index and optical absorption", "method": {"name": "r²SCAN by independent particles, moved to HSE06's gap, without excitons, local fields, phonons or spin–orbit coupling", "program": "dft", "known_error": "In our tests on 54 crystals with direct gaps over 1.2 eV, it missed the refractive index measured below the gap by 3% on average, while Abbe numbers were about a quarter too high, and absorption near the edge was often only half the measured."}, "notes": ["r²SCAN misplaces the f levels of La, so the transitions from or to them are unreliable.", "The remaining notes are on the crystal's structure and ground state.", "The gap in r²SCAN is typically 20 to 30% too narrow, by our tests."], "caution": "Some of these results are doubtful; see the notes after them.", "values": {"refractive_index_at_long_wavelengths": 1.95, "electronic_permittivity": 3.8, "refractive_index_at_589_nm": 1.98, "refractive_index_at_589_nm_by_polarisation": {"along a": 1.99, "along b": 1.99, "along c": 1.96}, "birefringence_at_long_wavelengths": 0.028, "birefringence_at_589_nm": 0.029, "abbe_number": 45, "onset_of_direct_absorption_at_1_per_μm_eV": 6.5, "onset_above_band_gap_eV": 0.77, "onset_of_direct_absorption_at_10_per_μm_eV": 6.71, "direct_absorption_at_589_nm_per_μm": 0, "efficiency_of_an_ideal_solar_cell_0.5_μm_thick_by_direct_absorption_percent": 0.0}, "structure": {"cell": {"a": 4.156, "b": 8.301, "c": 7.007}, "sites": [["La", "1a", 0, 0, 0], ["La", "2h", 0.5, 0.2485, 0.3427], ["Ac", "1b", 0, 0.5, 0.9859], ["O", "1c", 0.5, 0, 0.1703], ["O", "1d", 0.5, 0.5, 0.1745], ["O", "2g", 0, 0.2453, 0.1723], ["Cl", "1a", 0, 0, 0.5389], ["Cl", "1b", 0, 0.5, 0.5326], ["Cl", "2h", 0.5, 0.2464, 0.7997]], "relaxed_in": "r²SCAN", "starting_structure": "a calculated one, made by putting other elements into a structure from the Materials Project or the Crystallography Open Database and relaxing it with the learned potential PET-OMat"}, "ground_state": {"method": "r²SCAN", "program": "dft", "energy_above_hull_meV_per_atom": 3, "magnetic_order": "none"}, "notes_on_the_results": {"notes": ["Every transition is moved up by 1.11 eV, which makes the least direct gap 5.74 eV, as in HSE06. That is also its band gap, to within 0.02 eV.", "The transition across r²SCAN's least direct gap, at Γ, is forbidden or nearly so: its Kane energy 2|p|²/m is under 0.01 eV. The first transition at that point whose mean Kane energy is 1 eV or more lies 1.95 eV higher.", "Direct absorption that is under 1 per μm, but can still matter in a thick piece, begins at the least direct gap of 5.74 eV.", "Some polarisation reaches 1 per μm at 6.44 eV, and at 6.52 eV all of them do, a spread of 0.08 eV. By axis, it is first reached at 6.51 eV along a, 6.52 eV along b and 6.44 eV along c.", "Up to 13 eV, the mean ε₂, smoothed by 0.1 eV, has peaks of 6.2 at 8.7 eV and 7.5 at 10.0 eV.", "Spin–orbit coupling, which is left out, narrows the least direct gap by 0.07 eV, and may move the onsets by as much.", "The onsets share the error of HSE06's gap. In our tests on crystals other than halides to which it gave 4 to 6 eV, HSE06 missed 14 measured band gaps by 0.4 eV on average, nearly always too narrow, and 28 edges of absorption by as much, either way."]}, "run_times": {"this_property": ["HSE06 single point with band energies (12 atoms, 45 k-points, bands at 9 k-points): 31 s on 16 vCPUs (Intel Xeon).", "r²SCAN single point with independent-particle optics, 2 runs (12 atoms, 72 k-points): 31 s (1 k-point for the optics, 76 empty bands) and 7.6 min (95 empty bands, k·p interpolation between the k-points) on 4 vCPUs.", "Together these used 41 vCPU-minutes."]}}